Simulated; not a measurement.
{"formula": "LaIrPd2Al4", "space_group": "R-3m", "property": "relaxed structure and formation energy", "method": {"name": "r²SCAN", "program": "dft", "known_error": "On alloys and other crystals with few anions or none in our tests, it missed measured formation enthalpies by 0.05 eV per atom and volumes by 1.5% on average. Its competing phases and elements may have used any of our builds. Put on one zero, their energies agreed within 0.13 meV per atom in nine of ten, but about one magnetic run in fifty ended in another state."}, "notes": ["A learned potential took the relaxation's first steps, and DFT finished it. No distortion of lower symmetry was looked for, except any that an order of spins or orbitals brings, so the crystal may be unstable against one.", "The values with spin–orbit coupling rest on a further run, with no atom moved. All the others leave it out.", "The hull is built from a list of measured and predicted phases of these elements, in the same method. Most of those were relaxed by a learned potential and then loosely by DFT, which in a few left the potential's cell as it was.", "In our tests the cohesive energies of 22 transition metals missed by 0.4 eV per atom on average, and a compound carries its elements' errors in proportion.", "The states at the Fermi level are averaged over about 0.1 eV.", "A label such as Al1 counts that element's sites, in the structure's order.", "Our list of phases has no other structure of this formula, so none was compared."], "values": {"formation_energy_eV_per_atom": -0.835, "energy_above_hull_meV_per_atom": 83, "cohesive_energy_eV_per_atom": 5.04, "band_gap_eV": 0.0, "states_at_fermi_level_per_eV_per_atom": 0.38, "unenhanced_sommerfeld_coefficient_mJ_per_K2_per_mol_of_atoms": 0.89, "density_g_per_cm3": 7.47, "volume_Å3_per_atom": 18.11, "magnetic_order": "none", "formation_energy_with_spin_orbit_eV_per_atom": -0.827, "band_gap_with_spin_orbit_eV": 0.0, "states_at_fermi_level_with_spin_orbit_per_eV_per_atom": 0.39, "dimensions_of_bonding": 3, "is_polar": false, "nearest_neighbours_Å": {"Ir–Al": 2.55, "Pd–Al": 2.57, "La–Al": 3.22}, "neighbours": {"La": "6 Al at 3.22 Å [octahedron, angles 82 to 98°]", "Ir": "8 Al (2 at 2.55 and 6 at 2.60 Å) and 6 Pd at 3.02 Å", "Pd": "7 Al (3 at 2.57, 3 at 2.61 and 1 at 2.64 Å) and 3 Ir at 3.02 Å", "Al1": "3 Ir at 2.60 Å, 4 Pd (3 at 2.61 and 1 at 2.64 Å) and 6 Al (3 at 2.98 and 3 at 2.99 Å)", "Al2": "1 Ir at 2.55 Å, 3 Pd at 2.57 Å, 3 Al at 2.98 Å and 3 La at 3.22 Å"}, "shortest_distances_of_other_pairs_Å": {"La–Pd": 3.78}, "lowest_mixture_of_other_formulas": [{"formula": "LaPd2Al3", "space_group": "P6/mmm", "share_of_atoms": 0.75, "formation_energy_eV_per_atom": -0.877, "structure_is_from": "the Materials Project"}, {"formula": "IrAl", "space_group": "Pm-3m", "share_of_atoms": 0.25, "formation_energy_eV_per_atom": -1.037, "structure_is_from": "the Materials Project"}], "energy_above_that_mixture_meV_per_atom": 83}, "structure": {"cell": {"a": 4.241, "c": 27.905}, "sites": [["La", "3a", 0, 0, 0], ["Ir", "3b", 0, 0, 0.5], ["Pd", "6c", 0, 0, 0.2302], ["Al", "6c", 0, 0, 0.1358], ["Al", "6c", 0, 0, 0.4085]], "relaxed_in": "r²SCAN", "before_relaxation": {"source": "a calculated one from the Alexandria database", "space_group": "R-3m", "cell": {"a": 4.277, "c": 27.686}, "sites": [["La", "3a", 0, 0, 0], ["Ir", "3b", 0, 0, 0.5], ["Pd", "6c", 0, 0, 0.2316], ["Al", "6c", 0, 0, 0.1353], ["Al", "6c", 0, 0, 0.4071]]}}, "notes_on_the_results": {"notes": ["The formation energy is relative to double hcp La, fcc Ir, fcc Pd (ferromagnetic in r²SCAN, unlike the real metal; the moments lower that metal by about 10 meV per Pd atom) and fcc Al.", "No lower state came from starting with parallel or opposed spins."]}, "run_times": {"relaxation_and_ground_state": ["The learned potential PET-MAD, first guess at the structure, which DFT may not use (8 atoms): 16 s on 4 vCPUs (Intel Xeon).", "r²SCAN single point, 7 runs (8 atoms): from 5 s (81 k-points, spin-polarised) to 11 s (338 k-points, spin-polarised, light settings) on 4 vCPUs (AMD EPYC), summing to 58 s.", "r²SCAN single point, 3 runs (16 atoms, spin-polarised, light settings): from 7 s (169 k-points) to 20 s (196 k-points) on 16 vCPUs, summing to 38 s.", "r²SCAN relaxation (8 atoms, 338 k-points, 5 steps): 8 s on 16 vCPUs (AMD EPYC).", "r²SCAN single point with band energies (8 atoms, 392 k-points, bands at 180 k-points): 6 s on 16 vCPUs (AMD EPYC).", "r²SCAN single point with density of states (8 atoms, 196 k-points, 1,568-point k-mesh for the density of states): 10 s on 4 vCPUs (AMD EPYC).", "r²SCAN+SOC single point with density of states (8 atoms, 196 k-points, 1,568-point k-mesh for the density of states): 12 s on 16 vCPUs (AMD EPYC).", "Together these used 23 vCPU-minutes."]}}